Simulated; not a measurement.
{"formula": "C36H36N2O3Zn", "space_group": "C2", "property": "band gap", "method": {"name": "HSE06, without phonons or spin–orbit coupling, but for the values that name the coupling", "program": "dft", "known_error": ""}, "notes": ["Coordinates of k are in the reciprocal axes of the conventional cell."], "structure": {"cell": {"a": 15.737, "b": 8.503, "c": 11.373, "beta": 105.4}, "sites": [["N", "4c", 0.116, -0.0019, 0.0359], ["H", "4c", 0.0032, 0.3464, 0.6653], ["H", "4c", 0.025, 0.6507, 0.6752], ["H", "4c", 0.017, 0.9343, 0.1977], ["H", "4c", 0.0273, 0.7619, 0.1145], ["H", "4c", 0.054, 0.9135, 0.6154], ["H", "4c", 0.085, 0.7787, 0.27], ["H", "4c", 0.0964, 0.8433, 0.496], ["H", "4c", 0.0985, 0.3026, 0.529], ["H", "4c", 0.1192, 0.6115, 0.6223], ["H", "4c", 0.0989, 0.3998, 0.2352], ["H", "4c", 0.1253, 0.3686, 0.039], ["H", "4c", 0.1359, 0.5211, 0.4426], ["H", "4c", 0.1471, 0.1184, 0.2659], ["H", "4c", 0.1856, 0.8151, 0.1452], ["H", "4c", 0.2157, 0.9616, 0.3392], ["H", "4c", 0.2187, 0.3952, 0.9037], ["H", "4c", 0.2283, 0.1843, 0.4905], ["H", "4c", 0.2476, 0.0806, 0.2297], ["Zn", "2a", 0, 0.0959, 0], ["C", "4c", 0.0459, 0.8241, 0.5446], ["C", "4c", 0.0521, 0.658, 0.5959], ["C", "4c", 0.0596, 0.2688, 0.692], ["C", "4c", 0.0628, 0.8435, 0.1847], ["C", "4c", 0.0739, 0.1932, 0.8081], ["C", "4c", 0.1129, 0.2453, 0.6173], ["C", "4c", 0.1428, 0.9136, 0.1528], ["C", "4c", 0.1486, 0.0908, 0.8485], ["C", "4c", 0.1593, 0.4666, 0.2692], ["C", "4c", 0.1712, 0.0098, 0.9664], ["C", "4c", 0.188, 0.1472, 0.6541], ["C", "4c", 0.1802, 0.5345, 0.3847], ["C", "4c", 0.1891, 0.4252, 0.071], ["C", "4c", 0.1917, 0.0252, 0.2532], ["C", "4c", 0.2061, 0.0734, 0.7707], ["C", "4c", 0.2143, 0.4854, 0.192], ["C", "4c", 0.2446, 0.1256, 0.5785], ["C", "4c", 0.242, 0.4399, 0.9954], ["O", "2b", 0, 0.5602, 0.5], ["O", "4c", 0.0175, 0.2263, 0.8687]], "relaxed_in": "r²SCAN+rVV10", "starting_structure": "a measured one from the Crystallography Open Database"}, "values": {"band_gap_eV": 2.67, "gap_type": "direct", "valence_top_at": "zone-boundary point k = (1, 0, −0.5)", "conduction_bottom_at": "zone-boundary point k = (1, 0, −0.5)", "least_direct_gap_eV": 2.67, "band_gap_with_spin_orbit_eV": 2.67}, "ground_state": {"method": "r²SCAN+rVV10", "program": "dft", "energy_above_hull_meV_per_atom": 146, "band_gap_eV": 2.03, "magnetic_order": "none"}, "notes_on_the_results": {"notes": ["The conduction bands are as low at the zone-boundary point k = (0.5, 0.5, −0.5), to within 0.01 eV.", "Spin–orbit coupling doesn't change the gap in r²SCAN on this structure, and so is taken not to change HSE06's."]}, "run_times": {"this_property": ["HSE06 single point with band energies (78 atoms, 18 k-points, bands at 5 k-points): 82 s on 32 vCPUs (Intel Xeon).", "r²SCAN single point, 2 runs (78 atoms): 9 s (18 k-points) and 51 s (72 k-points) on 16 vCPUs.", "r²SCAN single point with band energies, 2 runs (78 atoms, 18 k-points): 68 s (bands at 31 k-points) and 95 s (bands at 53 k-points) on 16 vCPUs (Intel Xeon).", "r²SCAN+SOC single point with band energies (78 atoms, 18 k-points, with a search for the band edges over many further k-points): 3.8 min on 16 vCPUs (Intel Xeon).", "Together these used 2.7 vCPU-hours.", "Of these, the runs added for a study of the band edges with spin–orbit coupling (methods run: r²SCAN, r²SCAN+SOC) used 2.0 vCPU-hours.", "A calculation may also rest on runs that weren't added for it."]}}